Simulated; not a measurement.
{"formula": "C14H18O12S2Zn", "space_group": "P-1", "property": "surface energy and band edges", "of": {"face": "(0 1 0)", "termination": "H (out of H3O), with O at 0.96 Å, H at 1.26 Å, H2O (out of H3O) at 1.42 Å and H at 1.77 Å beneath it as cut"}, "method": {"name": "r²SCAN+rVV10 on a slab, with HSE06 for the band edges that are marked so", "program": "dft", "known_error": "In our tests on ten faces, ionisation energies were on average 0.4 eV off in HSE06 and 0.8 in r²SCAN, and up to 1.1 and 1.7 too low (MgO), and seven faces' affinities 0.3 and 0.4 eV off on average, and up to 0.9 and 1.2; the surface energy is untested."}, "notes": ["Layers, chains or molecules can stay where the learned potential left them, with forces under the limit, so the outer atoms' moves are unsure.", "The cut isn't flat, but goes round some atoms.", "The cut breaks only hydrogen bonds, 3.1 H···O (1.70 Å) per nm², for the two new faces together.", "The slab is bare and stoichiometric. A learned potential (PET-OMat) chose its cut and starting positions, from which r²SCAN+rVV10 relaxed it, with its middle held. A reconstruction may have been missed.", "The remaining notes are on the crystal's structure and ground state.", "The gap in r²SCAN+rVV10 is typically 20 to 30% too narrow, by our tests."], "structure": {"cell": {"a": 5.356, "b": 6.85, "c": 11.995, "alpha": 90.8, "beta": 95.89, "gamma": 101.68}, "sites": [["Zn", "1a", 0, 0, 0], ["H", "2i", 0.0357, 0.6597, 0.9028], ["H", "2i", 0.0954, 0.0227, 0.676], ["H", "2i", 0.0988, 0.6086, 0.4556], ["H", "2i", 0.1062, 0.7087, 0.2578], ["H", "2i", 0.1036, 0.133, 0.478], ["H", "2i", 0.1682, 0.2636, 0.18], ["H", "2i", 0.3015, 0.3962, 0.8868], ["H", "2i", 0.3098, 0.5836, 0.7393], ["H", "2i", 0.4776, 0.6091, 0.9079], ["C", "2i", 0.2705, 0.1048, 0.6466], ["C", "2i", 0.2751, 0.689, 0.4275], ["C", "2i", 0.2779, 0.7441, 0.3166], ["C", "2i", 0.2745, 0.1629, 0.5368], ["C", "2i", 0.4925, 0.3025, 0.3772], ["C", "2i", 0.4984, 0.7386, 0.5017], ["C", "2i", 0.4958, 0.1514, 0.7191], ["O", "2i", 0.1035, 0.2669, 0.1004], ["O", "2i", 0.2495, 0.8496, 0.0862], ["O", "2i", 0.2882, 0.6069, 0.6561], ["O", "2i", 0.2837, 0.1481, 0.9024], ["O", "2i", 0.2936, 0.2506, 0.314], ["O", "2i", 0.3125, 0.5397, 0.8717], ["S", "2i", 0.4889, 0.0512, 0.8567]], "relaxed_in": "r²SCAN+rVV10", "starting_structure": "a measured one from the Crystallography Open Database", "slab": {"atoms": 141, "thickness_A": 20.1, "surface_cell": {"a": 5.36, "b": 11.99, "gamma": 84.1}}}, "values": {"surface_energy_J_per_m2": 0.21, "ionisation_energy_eV": 5.16, "electron_affinity_eV": 2.49, "ionisation_energy_hse06_eV": 5.84, "electron_affinity_hse06_eV": 2.14, "gap_at_face_eV": 2.68, "tensile_surface_stress_averaged_over_directions_N_per_m": 0.0, "outer_atoms_move_out_from_slab_middle_A": {"H": -0.33}}, "ground_state": {"method": "r²SCAN+rVV10", "program": "dft", "energy_above_hull_meV_per_atom": 162, "magnetic_order": "none"}, "notes_on_the_results": {"notes": ["The remaining notes are on the crystal's structure and ground state.", "Its volume ends 5% smaller than in the measured structure from which it began. The calculation leaves out thermal and zero-point expansion."]}, "run_times": {"this_property": ["The learned potential PET-OMat, first guess at the structure, which DFT may not use (47 atoms): 25 s on 4 vCPUs (Intel Xeon).", "The learned potential PET-OMat, screening and relaxations of candidate slabs, 5 runs: from 13 s (at most 128 atoms) to 20 min (at most 200 atoms, 9 faces) on 16 vCPUs, summing to 53 min.", "r²SCAN+rVV10 relaxation in a fixed cell, 8 runs (cell with vacuum): from 25 s (94 atoms, 6 k-points, 8 steps) to 3.0 min (141 atoms, 6 k-points, 12 steps) on 16 vCPUs, summing to 15 min.", "r²SCAN+rVV10 single point, 15 runs: from 8 s (47 atoms, 30 k-points) to 95 s (282 atoms, 4 k-points, cell with vacuum) on 16 vCPUs, summing to 8.4 min.", "r²SCAN+rVV10 single point with band energies, 6 runs: from 7 s (47 atoms, 18 k-points, bands at 1 k-point) to 6.8 min (282 atoms, 4 k-points, bands at 14 k-points, cell with vacuum) on 16 vCPUs, summing to 12 min.", "HSE06 single point with band energies (47 atoms, 30 k-points, bands at 3 k-points): 24 s on 32 vCPUs (Intel Xeon).", "HSE06 single point, 4 runs (cell with vacuum): from 45 s (141 atoms, 2 k-points) to 4.8 min (188 atoms, 3 k-points) on 16 vCPUs, summing to 12 min.", "Together these used 27 vCPU-hours.", "These runs were for 4 cuts of its faces together."]}}